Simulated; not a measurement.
{"formula": "SrCuSb", "space_group": "P6_3/mmc", "property": "effective masses", "method": {"name": "HSE06 with spin–orbit coupling and without phonons, as the bare bands' conductivity masses, averaged over each edge's carriers at 300 K", "program": "dft"}, "notes": ["Coordinates of k are in the reciprocal axes of the conventional cell."], "caution": "Some of these results are doubtful; see the notes after them.", "structure": {"cell": {"a": 4.494, "c": 8.807}, "sites": [["Sr", "2a", 0, 0, 0], ["Cu", "2c", "1/3", "2/3", 0.25], ["Sb", "2d", "1/3", "2/3", 0.75]], "relaxed_in": "r²SCAN+rVV10", "starting_structure": "a calculated one from the Materials Project"}, "values": {"electron_mass_mₑ": 0.75, "electron_mass_in_the_lightest_direction_mₑ": 0.65, "electron_mass_in_the_heaviest_direction_mₑ": 1.1, "electron_density_of_states_mass_mₑ": 2.6, "effective_density_of_conduction_states_at_300_K_per_cm3": 1.1e+20, "hole_mass_mₑ": 0.13, "hole_mass_in_the_lightest_direction_mₑ": 0.096, "hole_mass_in_the_heaviest_direction_mₑ": 0.53, "hole_density_of_states_mass_mₑ": 0.16, "effective_density_of_valence_states_at_300_K_per_cm3": 1.6e+18}, "ground_state": {"method": "r²SCAN+rVV10", "program": "dft", "energy_above_hull_meV_per_atom": 0, "magnetic_order": "none"}, "notes_on_the_results": {"notes": ["Electrons at 300 K, from the DFT code's levels in HSE06, with spin–orbit coupling. The sums are on a k-mesh of 17,640 points, which is filled where there are carriers. HSE06's levels were found at 284 distinct points, and give a gap of 0.22 eV. The electrons lie in six valleys near k = (0.5, 0, 0.28).", "Over all their valleys, the conductivity mass is 0.65 mₑ in the ab plane and 1.12 along c, with a harmonic mean of 0.75. The density-of-states mass is 2.64 mₑ, and so the complexity factor is 6.6, which is that mass over the conductivity mass's harmonic mean in all three directions, both unrounded, to the power 3/2. Among the calculated states within 0.1 eV of the edge, the next band lies at least 0.03 eV higher at the same wavevector.", "Holes at 300 K, from the DFT code's levels in HSE06, with spin–orbit coupling. The sums are on a k-mesh of 69,696 points, which is filled where there are carriers. HSE06's levels were found at 44 distinct points, and give a gap of 0.22 eV. The holes lie in one valley at Γ.", "Over all their valleys, the conductivity mass is 0.096 mₑ in the ab plane and 0.53 along c, with a harmonic mean of 0.13. The density-of-states mass is 0.16 mₑ, and so the complexity factor is 1.3, which is that mass over the conductivity mass's harmonic mean in all three directions, both unrounded, to the power 3/2. Among the calculated states within 0.1 eV of the edge, the next band lies at least 0.31 eV lower at the same wavevector.", "The remaining notes are on the crystal's structure and ground state.", "In r²SCAN+rVV10, a gap as narrow as this crystal's is often half the real one, or less."], "on_the_method": {"known_error": "We have no test on so narrow a gap, and in our tests on 15 crystals without moments and with gaps over 1 eV, HSE06's electron masses were typically 10% from the measured ones, while holes' are less sure."}}, "run_times": {"this_property": ["HSE06 single point with band energies, 2 runs (6 atoms, 108 k-points): 18 s (bands at 1 k-point) and 29 s (bands at 3 k-points) on 16 vCPUs (AMD EPYC).", "r²SCAN single point with band energies, 2 runs (6 atoms, 75 k-points, bands at 34 k-points): 5 s each on 4 vCPUs (AMD EPYC).", "r²SCAN+SOC single point with band energies, 2 runs (6 atoms, 75 k-points, bands at 34 k-points): 12 to 14 s each on 16 vCPUs (AMD EPYC).", "HSE06+SOC single point with band energies, 33 runs (6 atoms, 75 k-points): from 77 s (bands at 1 k-point) to 17 min (bands at 8 k-points) on 16 vCPUs, summing to 3.1 h.", "Together these used 50 vCPU-hours."]}}